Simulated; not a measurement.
{"formula": "Bi2MnTe4", "space_group": "C2/m", "property": "magnetic ground state among collinear orders", "method": {"name": "r²SCAN+rVV10", "program": "dft", "known_error": "On insulators without a U in our tests, it told rightly whether a magnet has a net moment or is an antiferromagnet in 124 of 135, missed measured ordered moments by 0.4 μB on average, and gave an order to 9 of 22 that really have none. Its competing phases and elements may have used any of our builds. Put on one zero, their energies agreed within 0.13 meV per atom in nine of ten, but about one magnetic run in fifty ended in another state."}, "notes": ["The moments are spins alone, and a site's is that within a sphere whose radius is about 0.4 of its atom's shortest bond.", "A label such as Mn1 counts that element's sites, in the structure's order.", "The values with spin–orbit coupling rest on a further run, with no atom moved and the spins started along c. All the others leave it out.", "The ground state's band edges weren't searched for again with spin–orbit coupling, so its gap with that may be too wide. The ground state's two gaps alone don't show whether spin–orbit coupling has inverted the bands.", "Without spin–orbit coupling, the gap in r²SCAN+rVV10 of a compound of Pb, Bi or Po can be far wider than the real one, as it is in PbTe and Bi₂Te₃.", "With spin–orbit coupling a gap in r²SCAN+rVV10 is usually too narrow, unless the bands are inverted, so it needn't be nearer the real one than the gap without."], "caution": "Some of these results are doubtful; see the notes after them.", "values": {"magnetic_order": "antiferromagnetic", "kind_of_order_is_decided_in_this_method": true, "net_moment_μB_per_formula_unit": 0.0, "site_moments_μB": {"Mn1": [4.38, -4.38], "Mn2": [4.43, -4.43], "Te1": [0.03, -0.03]}, "with_spin_orbit": {"sizes_of_spin_moments_μB": {"Mn": 4.39}}, "without_it_on_the_same_k_points": {"sizes_of_spin_moments_μB": {"Mn": 4.4}}, "list_of_orders": [{"order": "the ground state's order (spins opposed in none of the Mn1–Mn1 pairs at 4.32 Å, none of the Mn2–Mn2 pairs at 4.32 Å, all of the Mn1–Mn1 pairs at 7.42 Å and all of the Mn1–Mn2 pairs at 8.17 Å)", "energy_meV_per_magnetic_atom": -15.6}, {"order": "spins opposed in none of the Mn1–Mn1 pairs at 4.32 Å, all of the Mn2–Mn2 pairs at 4.32 Å, all of the Mn1–Mn1 pairs at 7.42 Å and half of the Mn1–Mn2 pairs at 8.17 Å", "energy_meV_per_magnetic_atom": -14.8}, {"order": "spins opposed in none of the Mn1–Mn1 pairs at 4.32 Å, none of the Mn2–Mn2 pairs at 4.32 Å, all of the Mn1–Mn1 pairs at 7.42 Å and half of the Mn1–Mn2 pairs at 8.17 Å", "energy_meV_per_magnetic_atom": -14.3}, {"order": "spins opposed in all of the Mn1–Mn1 pairs at 4.32 Å, all of the Mn2–Mn2 pairs at 4.32 Å, half of the Mn1–Mn1 pairs at 7.42 Å and none of the Mn1–Mn2 pairs at 8.17 Å", "energy_meV_per_magnetic_atom": -13.8}, {"order": "parallel spins", "energy_meV_per_magnetic_atom": 0}]}, "structure": {"cell": {"a": 14.202, "b": 4.324, "c": 16.332, "beta": 115.98}, "sites": [["Bi", "4i", 0.2228, 0, 0.3756], ["Bi", "4i", 0.3531, 0, 0.1377], ["Mn", "2a", 0, 0, 0], ["Mn", "2c", 0, 0, 0.5], ["Te", "4i", 0.0179, 0, 0.1772], ["Te", "4i", 0.168, 0, 0.6809], ["Te", "4i", 0.3411, 0, 0.9528], ["Te", "4i", 0.4051, 0, 0.5617]], "relaxed_in": "r²SCAN+rVV10", "starting_structure": "a guess, made by putting other elements into another crystal's structure, and relaxing or resizing it with learned potentials"}, "ground_state": {"method": "r²SCAN+rVV10", "program": "dft", "energy_above_hull_meV_per_atom": 25}, "notes_on_the_results": {"notes": ["By their coarse meshes of k-points, the list's energies can be several meV off.", "Another structure of this formula, a measured one (COD 7210230) in space group R-3m, lies 13 meV per atom below the crystal.", "Spins are parallel out to 4.32 Å, and opposed in all of the Mn1–Mn1 pairs at 7.42 Å and in all of the Mn2–Mn2 pairs at 7.42 Å. The spins form alternating (1 0 −1) layers, 6.4 Å apart.", "This is the lowest state found from 12 collinear starts. The list's distances and energies, per Mn, are from rougher runs with fewer k-points, on the structure relaxed from parallel spins. With the full k-points, and relaxed only where that promised a gain, this state lies 15.2 meV per Mn below parallel spins. Relaxing this order promised next to no gain, so its structure is the one to which the parallel start relaxed. The list leaves out further states, from −13.4 up.", "By our own fit to the orders' energies, the couplings compete. So a non-collinear order, which this search leaves out, may be lower."]}}